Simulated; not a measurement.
{"formula": "SrAg2(CO3)2", "space_group": "P-3", "property": "infrared spectrum", "method": {"name": "r²SCAN+rVV10, from the harmonic vibrations at Γ and the Born charges, with the response to a field in r²SCAN", "program": "dft", "known_error": "In our tests of r²SCAN on 200 measured infrared and Raman lines of 41 crystals, half of the frequencies were within 1.6% and nine in ten within 7%, soft ones worst, but no intensity was compared with a measurement."}, "notes": ["By symmetry, the optical modes are 5Ag + 5Eg, seen in Raman spectra alone; and 5Au + 5Eu, seen in infrared spectra alone.", "Only a few kinds of bond are examined in naming a mode's motion, so it may also stretch others.", "The lines are at their harmonic, transverse frequencies. Stability away from Γ wasn't calculated. Intensities are areas, averaged over directions and for a mole of the formula as it's written. A relative one has the largest as 100, and is null where symmetry forbids the line. Brackets give the direction of the field that is absorbed. Only the main shares of the kinetic energy are given.", "The remaining notes are on the crystal's structure and ground state.", "r²SCAN+rVV10 puts Cu's and Ag's filled d levels too high, so such a compound's gap is typically 0.8 to 1.5 eV too narrow, and can close."], "structure": {"cell": {"a": 5.446, "c": 5.938}, "sites": [["Ag", "2d", "1/3", "2/3", 0.2873], ["Sr", "1a", 0, 0, 0], ["C", "2d", "1/3", "2/3", 0.7571], ["O", "6g", 0.118, 0.4136, 0.7572]], "relaxed_in": "r²SCAN+rVV10", "starting_structure": "a calculated one from the Alexandria database"}, "values": {"infrared_active_lines": 10, "strongest_line_cm-1": 1392, "its_intensity_km_per_mol": 6043, "total_intensity_km_per_mol": 7413, "highest_polar_longitudinal_frequency_cm-1": 1502, "lines": [{"frequency_cm-1": 55, "symmetry": "Eg", "relative_intensity": null, "raman_active": true, "kinetic_energy": "Ag 72%, O 24%"}, {"frequency_cm-1": 67, "symmetry": "Ag", "relative_intensity": null, "raman_active": true, "kinetic_energy": "Ag 100%"}, {"frequency_cm-1": 73, "symmetry": "Eu (⊥ c)", "relative_intensity": 0, "raman_active": false, "kinetic_energy": "O 66%, Sr 29%", "motion": "turns CO₃ groups"}, {"frequency_cm-1": 94, "symmetry": "Au (∥ c)", "relative_intensity": 0, "raman_active": false, "kinetic_energy": "Ag 49%, Sr 26%, O 21%"}, {"frequency_cm-1": 134, "symmetry": "Eu (⊥ c)", "relative_intensity": 1, "raman_active": false, "kinetic_energy": "Ag 41%, O 33%, Sr 22%"}, {"frequency_cm-1": 139, "symmetry": "Eg", "relative_intensity": null, "raman_active": true, "kinetic_energy": "O 74%, Ag 22%", "motion": "turns CO₃ groups"}, {"frequency_cm-1": 168, "symmetry": "Au (∥ c)", "relative_intensity": 2, "raman_active": false, "kinetic_energy": "O 52%, Sr 41%"}, {"frequency_cm-1": 183, "symmetry": "Ag", "relative_intensity": null, "raman_active": true, "kinetic_energy": "O 85%, C 15%", "motion": "shifts CO₃ groups"}, {"frequency_cm-1": 230, "symmetry": "Eg", "relative_intensity": null, "raman_active": true, "kinetic_energy": "O 82%", "motion": "shifts CO₃ groups"}, {"frequency_cm-1": 244, "symmetry": "Eu (⊥ c)", "relative_intensity": 13, "raman_active": false, "kinetic_energy": "O 60%, Sr 28%"}, {"frequency_cm-1": 277, "symmetry": "Au (∥ c)", "relative_intensity": 1, "raman_active": false, "kinetic_energy": "O 84%", "motion": "turns CO₃ groups"}, {"frequency_cm-1": 286, "symmetry": "Ag", "relative_intensity": null, "raman_active": true, "kinetic_energy": "O 94%", "motion": "turns CO₃ groups"}, {"frequency_cm-1": 710, "symmetry": "Eu (⊥ c)", "relative_intensity": 0, "raman_active": false, "kinetic_energy": "O 92%", "motion": "bends CO₃ groups"}, {"frequency_cm-1": 711, "symmetry": "Eg", "relative_intensity": null, "raman_active": true, "kinetic_energy": "O 92%", "motion": "bends CO₃ groups"}, {"frequency_cm-1": 790, "symmetry": "Au (∥ c)", "relative_intensity": 4, "raman_active": false, "kinetic_energy": "C 80%, O 20%", "motion": "bends CO₃ groups"}, {"frequency_cm-1": 792, "symmetry": "Ag", "relative_intensity": null, "raman_active": true, "kinetic_energy": "C 79%, O 21%", "motion": "bends CO₃ groups"}, {"frequency_cm-1": 1087, "symmetry": "Au (∥ c)", "relative_intensity": 0, "raman_active": false, "kinetic_energy": "O 100%", "motion": "stretches C–O symmetrically"}, {"frequency_cm-1": 1089, "symmetry": "Ag", "relative_intensity": null, "raman_active": true, "kinetic_energy": "O 100%", "motion": "stretches C–O symmetrically"}, {"frequency_cm-1": 1392, "symmetry": "Eu (⊥ c)", "relative_intensity": 100, "raman_active": false, "kinetic_energy": "C 73%, O 27%", "motion": "stretches C–O antisymmetrically"}, {"frequency_cm-1": 1403, "symmetry": "Eg", "relative_intensity": null, "raman_active": true, "kinetic_energy": "C 73%, O 27%", "motion": "stretches C–O antisymmetrically"}]}, "ground_state": {"method": "r²SCAN+rVV10", "program": "dft", "energy_above_hull_meV_per_atom": 102, "magnetic_order": "none"}, "notes_on_the_results": {"notes": ["The Born charges, as means over directions and each element's atoms, are 1.23 for Ag, 2.66 for Sr, 2.33 for C and −1.63 for O. A line's dipole needn't follow from the mean Born charges, since their principal values run from 0.85 to 1.43 for Ag, from 0.67 to 3.16 for C and from −2.75 to −0.83 for O."]}, "run_times": {"this_property": ["r²SCAN+rVV10 finite-difference Γ-point phonons with their ground state (11 atoms, 72 k-points): 38 s on 16 vCPUs (Intel Xeon).", "r²SCAN DFPT permittivity and Born charges with their ground state (11 atoms, 72 k-points, further k-points of its own for the field's response): 10 s on 16 vCPUs (AMD EPYC).", "Together these used 13 vCPU-minutes."]}}